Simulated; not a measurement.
{"subject": "a clean grain boundary", "material": "Al (fcc)", "boundary": "Σ11 (113)[1-10] symmetric tilt boundary", "method": "Plane-wave PAW DFT in our DFT code, at 0 K, without vibrations or spin–orbit coupling. The cell is a periodic bicrystal of 22 atoms, with two equivalent boundaries about 13 Å apart. r²SCAN relaxed its atoms (to 0.01 eV/Å, from a shaken start in place of the program's test for saddles) and its third vector, with the other two held at r²SCAN's bulk lattice. The boundary's energy is the bicrystal's excess over the perfect crystal, on the same k-points in the plane. The work of separation is the energy to part one boundary into two faces in the same repeat, so it has no plastic work and no larger reconstruction. The faces are as the cut leaves them, and may keep part of the boundary. r²SCAN relaxed the faces on a coarser mesh, and their energy is on the bicrystal's. The values in PBEsol and RPBE are single points on r²SCAN's structures, scaled evenly to each method's own bulk volume. The bicrystal's mesh has 408 k-points, a Gaussian smearing of 0.15 eV is extrapolated to none, and the smooth cutoff's middle is 450 eV in r²SCAN, 450 eV in PBEsol and 450 eV in RPBE. The search for lower electronic states was on for these energies.", "search": "Potentials only proposed the structures. 2,033 trials, many with annealing, varied the grains' slide and the boundary's number of atoms, in repeats of up to 8 coincidence cells. Most ran on the learned potential NEP89, and the learned potential PET-MAD ranked the best. The first two searches, which were independent, ended on the same energy. r²SCAN relaxed 2 candidates, and this is the lowest that ended soundly, or the simplest within 0.003 J/m² plus 0.7% of it. The cut is the weakest that the potential found among 10 flat and wavy ones, with the two weakest compared in r²SCAN.", "lab_check": "This sort missed its lab check, of clean boundaries in metals. The median of three of our higher-energy boundaries stood for a polycrystal. The energies were measured hot, and ours are at 0 K. Works of separation are unchecked.", "our_tests": "These are of samples from all our crystals. Of 62 boundaries searched again, about three times as long and from other seeds, 4 fell by 3 to 5% in energy and no other by over 1%. In 30, grains 1.7 times as thick changed the energy by 1.3% on average (at most 6.5%), and the excess volume by 0.03 Å (10% of its mean). Relaxing 13 again, with no symmetry and the program's own tolerances and test for saddles, left 12 within 0.5%, while one grain of the other transformed. On six, VASP's r²SCAN was within 3% of our DFT code's in the work of separation, and in the energy within 4%, or 0.003 J/m² for a twin of 0.02.", "doubts": ["Some of these results are doubtful; see the notes after them."], "geometry": {"relation": "The upper grain is the lower one turned by 180° about the boundary's normal.", "disorientation_deg": 50.5, "lower_grain's_directions": {"x": "[1-10]", "y": "[33-2]"}, "r²SCAN_lattice_constants_A": [3.995, 3.995, 3.995], "in_series": ["symmetric tilt about [1-10], at 50.5° (the tilt angle, which is 0° on (001))", "symmetric tilt about [11-2], at 63.0° (the tilt angle, which is 0° on (1-10))", "the misorientation of the (113) twin, on other planes through [1-10], at 0.0° (the plane's inclination to (113))"]}, "boundary_energy_J_m2": {"r²SCAN": 0.238, "PBEsol": 0.192, "RPBE": 0.169}, "work_of_separation_J_m2": {"r²SCAN": 1.95, "PBEsol": 2.06, "RPBE": 1.59}, "agreement": "The methods agree on the sign of the boundary's energy, and span 29% of r²SCAN's value. The methods agree on the sign of the work of separation, and span 24% of r²SCAN's value.", "r²SCAN_form": {"about": "A bond joins atoms within 3.41 Å. An atom is disturbed if its nearest shells, of twelve or more atoms, lie, as a root mean square, over a tenth of the shortest bond from their places in either grain. A hole's radius is the distance from its middle to the nearest nucleus. Counts are for one boundary.", "excess_volume_A3_per_A2": 0.19, "repeat_in_coincidence_cells": 1, "repeat's_area_A2": 13.2, "the_boundary's_plane_is": "a mirror", "disturbed_atoms_per_nm2": 22.7, "net_bonds_missing_per_nm2": 7.6, "bonds_cut_in_separation_per_nm2": 45.3, "shortest_distances_A": {"bicrystal": {"Al–Al": 2.67}, "bulk": {"Al–Al": 2.82}}, "roomiest_hole's_radius_A": {"bicrystal": 2.15, "bulk": 2.0}}, "r²SCAN_sites": {"about": "The 2 most disturbed of the boundary's unlike sites, and then the bulk's.", "columns": ["element", "height_over_the_boundary_A", "in_each_repeat", "bonds", "shortest_bond_A", "mean_bond_A", "voronoi_volume_A3"], "rows": [["Al", 0.0, 1, 12, 2.82, 2.87, 17.0], ["Al", 1.34, 2, 11, 2.67, 2.82, 16.5], ["Al", "bulk", null, 12, 2.82, 2.82, 15.9]]}, "r²SCAN_structure": {"about": "The relaxed bicrystal, in Cartesian Å. One boundary lies at z = 13.44, and the other at about 0.", "cell": [[2.825, 0.0, 0.0], [1.412, 4.684, 0.0], [0.0, 0.0, 26.878]], "atoms": ["Al 2.12 2.37 0.00", "Al 0.71 0.22 1.34", "Al 3.53 2.77 2.47", "Al 2.12 0.64 3.72", "Al 2.12 3.19 4.89", "Al 0.71 1.07 6.12", "Al 3.53 3.62 7.32", "Al 2.12 1.49 8.55", "Al 2.12 4.04 9.72", "Al 0.71 1.92 10.97", "Al 3.53 4.46 12.10", "Al 2.12 2.32 13.44", "Al 3.53 4.46 14.77", "Al 0.71 1.92 15.91", "Al 2.12 4.04 17.15", "Al 2.12 1.49 18.33", "Al 3.53 3.62 19.56", "Al 0.71 1.07 20.76", "Al 2.12 3.19 21.98", "Al 2.12 0.64 23.16", "Al 3.53 2.77 24.41", "Al 0.71 0.22 25.54"]}, "notes_on_the_results": {"doubts": ["So small an energy is sensitive to the k-points. "]}, "run_times": ["search for the boundary's low forms, on the learned potential NEP89 (in LAMMPS) and the learned potential PET-MAD, 2 runs: 507 to 630 s each on 16 vCPUs (AMD EPYC).", "r²SCAN relaxation of the bulk, in our DFT code (1 atoms): 8 s on 16 vCPUs (AMD EPYC).", "r²SCAN relaxation of one form of the boundary, with single points of it and of the perfect crystal, in our DFT code, 2 runs (22 to 24 atoms): 30 to 51 s each on 8 vCPUs (AMD EPYC).", "search for the boundary's lowest vacancy and self-interstitial, on the search's potentials (154 atoms): 105 s on 16 vCPUs (AMD EPYC).", "r²SCAN relaxation of the boundary's supercell, in our DFT code, 2 runs (154 atoms): 13 to 25 s each on 16 vCPUs (AMD EPYC).", "search for the weakest cut, on the learned potential PET-MAD (22 atoms): 23 s on 16 vCPUs (AMD EPYC).", "r²SCAN relaxation and single point of the cleaved cell, in our DFT code, 2 runs (22 atoms): 60 to 62 s each on 8 vCPUs (AMD EPYC).", "r²SCAN single points of the bicrystal and the perfect crystal, in our DFT code (22 atoms): 54 s on 8 vCPUs (AMD EPYC).", "PBEsol relaxation of the bulk, in our DFT code (1 atoms): 8 s on 16 vCPUs (AMD EPYC).", "PBEsol single points of the bicrystal and the perfect crystal, in our DFT code (22 atoms): 28 s on 8 vCPUs (AMD EPYC).", "PBEsol single point of the cleaved cell, in our DFT code (22 atoms): 35 s on 8 vCPUs (AMD EPYC).", "RPBE relaxation of the bulk, in our DFT code (1 atoms): 9 s on 16 vCPUs (AMD EPYC).", "RPBE single points of the bicrystal and the perfect crystal, in our DFT code (22 atoms): 36 s on 8 vCPUs (AMD EPYC).", "RPBE single point of the cleaved cell, in our DFT code (22 atoms): 57 s on 8 vCPUs (AMD EPYC)."]}